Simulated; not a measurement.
{"formula": "MoSi2", "space_group": "P6_222", "property": "a dopant's or impurity's charge states, levels and formation energy", "of": {"defect": "Se on Si's site"}, "series": ["Guests on Si's site in MoSi2 (P6_222)", "Se on Si's site in different crystals"], "results": {"r²SCAN": {"method": {"name": "r²SCAN supercell at one k-point, searched from several starting structures in PBEsol, corrected for its size, and set against HSE06's band edges, with the energies of the states that are stable or nearly so from a larger supercell of 162 atoms at four k-points", "program": "VASP 6.6.1 for the supercells and the alignment of the band edges, and our DFT code for the host's permittivities, gap in HSE06 and competing phases, with our own scripts for the search, the relaxations and the size correction", "known_error": "As it's run here, against 16 measured levels of s and p elements on a site (12 in Si or Ge), this method was 0.09 eV off on average, or 7% of the gap (34% at worst), where guessing mid-gap is 31% off. That passed our mark. It gave no value for 2 more. For impurities of all sorts it missed our pass mark in Ge, since it lacked over a fifth of the levels and it often mistook the change from one guest to another: 29 levels were 24% of the gap off on average, and mostly too high. The tests of the method as it's run here weren't blind: the calculation, and our rules for which values count, were refined after results on those cases had been seen, though nothing was fitted to them. Formation energies were checked only for 8 interstitial 3d metals in Si, and were 0.43 eV (16%) from measured ones on average, and mostly too low.", "formation_energies": "They are VASP's, all shifted by under 0.01 eV, which is our DFT code's difference from it on single points at a charge of +1, each with its own elements. That is because VASP's PAW files here are lighter."}, "values": {"host_band_gap_in_HSE06_eV": 0.54, "stable_charges": [2, 1, 0], "transition_levels": [{"charges": "+2/+1", "above_valence_band_eV": 0.26, "below_conduction_band_eV": 0.28}, {"charges": "+1/0", "above_valence_band_eV": 0.3, "below_conduction_band_eV": 0.24}], "formation_energy_with_fermi_level_at_valence_band_top_eV": {"+2": 3.22, "+1": 3.48, "0": 3.78, "-2": 5.31}, "formation_energy_with_fermi_level_in_mid_gap_eV": 3.74, "growth_for_these_energies": {"favours_the_defect": "most", "chemical_potentials_from_elements_at_0_K_eV": {"Se": -0.94, "Si": -0.49}, "in_equilibrium_with": ["solid MoSe₂ from the Materials Project"]}, "unpaired_electrons": {"+2": 0, "+1": 1, "0": 0}, "capture_of_a_carrier": {"check_of_the_relaxation_energy": {"method": "r²SCAN in VASP, on its own structures, corrected for each cell's size", "in_the_first_supercell_at_one_k_point_eV": 0.07, "in_162_atoms_with_four_k_points_eV": 0.08}, "charge_before": 2, "captures": "electron", "zero_phonon_line_eV": 0.28, "relaxation_energy_eV": 0.07, "mean_phonon_energy_meV": null, "huang_rhys_factor": null, "classical_barrier_to_nonradiative_capture_eV": null, "emission_peak_if_radiative_eV": 0.21, "emission_width_at_300_K_eV": 0.14}}, "bader_charges": {"method": "Bader's partition of r²SCAN's density in our DFT code, on VASP's structures and spins, in units of e. They are usually much smaller than formal charges.", "doubt": "For this defect, or for many in silicon, our DFT code warned of the partition, or left some electrons in basins without a nucleus. So all these charges may be far off.", "by_the_cell's_charge": {"+2": {"guest": -0.67, "atom_that_it_replaces": -0.09, "nearest_neighbours": [{"element": "Mo", "count": 5, "mean_charge": 0.29, "in_the_perfect_crystal": 0.18}, {"element": "Si", "count": 5, "mean_charge": -0.03, "in_the_perfect_crystal": -0.09}]}, "+1": {"guest": -0.62, "atom_that_it_replaces": -0.09, "nearest_neighbours": [{"element": "Mo", "count": 5, "mean_charge": 0.27, "in_the_perfect_crystal": 0.18}, {"element": "Si", "count": 6, "mean_charge": -0.06, "in_the_perfect_crystal": -0.09}]}, "0": {"guest": -0.57, "atom_that_it_replaces": -0.09, "nearest_neighbours": [{"element": "Mo", "count": 5, "mean_charge": 0.25, "in_the_perfect_crystal": 0.18}, {"element": "Si", "count": 6, "mean_charge": -0.08, "in_the_perfect_crystal": -0.09}]}}}, "second_code": {"method": "Our DFT code repeated the stable states in r²SCAN as single points on VASP's structures and spins, with its own PAW files and its own energies of the elements. It then searched each for a lower electronic state, with the spin free and the atoms held. The structures, the band edges, any change in a larger supercell and any hydrogen-like estimate are taken from the first calculation, so those aren't checked.", "levels_above_valence_band": {"(+2/+1)": {"VASP_eV": 0.26, "dft_eV": 0.26, "difference_as_percent_of_the_gap": 0.7}, "(+1/0)": {"VASP_eV": 0.3, "dft_eV": 0.31, "difference_as_percent_of_the_gap": 0.9}}, "formation_energy_from_the_elements_in_mid_gap": {"VASP_eV": 3.29, "dft_eV": 3.29, "difference_as_percent": 0.0}, "search_by_charge": {"+2": "It found no state more than 0.05 eV lower.", "+1": "It found no state more than 0.05 eV lower.", "0": "It found no state more than 0.05 eV lower."}}}, "HSE06": {"method": {"name": "HSE06 supercell at one k-point, with the atoms relaxed from where r²SCAN left them after a search in PBEsol, and corrected for its size, with r²SCAN's changes of energy in a larger supercell of 162 atoms at four k-points", "program": "Our DFT code, after the semilocal runs in VASP 6.6.1, with our own scripts for the search, the relaxations and the size correction", "known_error": "As it's run here, against 18 measured levels of s and p elements on a site (13 in Si or Ge), this method was 0.08 eV off on average, or 9% of the gap (36% at worst), and mostly too high, where guessing mid-gap is 32% off. That passed our mark. For impurities of all sorts it missed our pass mark in Ge, since it lacked over a fifth of the levels and it often mistook the change from one guest to another: 30 levels were 24% of the gap off on average, and mostly too high. The tests of the method as it's run here weren't blind: the calculation, and our rules for which values count, were refined after results on those cases had been seen, though nothing was fitted to them."}, "values": {"host_band_gap_eV": 0.54, "stable_charges": [2, 1, 0], "transition_levels": [{"charges": "+2/+1", "above_valence_band_eV": 0.27, "below_conduction_band_eV": 0.27}, {"charges": "+1/0", "above_valence_band_eV": 0.28, "below_conduction_band_eV": 0.26}], "capture_of_a_carrier": {"check_of_the_relaxation_energy": {"method": "r²SCAN in VASP, on its own structures, corrected for each cell's size", "in_the_first_supercell_at_one_k_point_eV": 0.1, "in_162_atoms_with_four_k_points_eV": 0.09}, "charge_before": 1, "captures": "hole", "zero_phonon_line_eV": 0.27, "relaxation_energy_eV": 0.13, "mean_phonon_energy_meV": null, "huang_rhys_factor": null, "classical_barrier_to_nonradiative_capture_eV": null, "emission_peak_if_radiative_eV": null, "emission_width_at_300_K_eV": null}}}, "DD-RSH-CAM": {"method": {"name": "DD-RSH-CAM supercell at one k-point, with the atoms relaxed from where r²SCAN left them after a search in PBEsol, and also from where the other hybrid did, and corrected for its size, with r²SCAN's changes of energy in a larger supercell of 162 atoms at four k-points", "program": "Our DFT code, after the semilocal runs in VASP 6.6.1, with our own scripts for the search, the relaxations and the size correction", "known_error": "As it's run here, against 16 measured levels of s and p elements on a site (13 in Si or Ge), this method was 0.10 eV off on average, or 10% of the gap (42% at worst), and mostly too high, where guessing mid-gap is 31% off. That passed our mark. It gave no value for 2 more. For impurities of all sorts it missed our pass mark in Ge, since it lacked over a fifth of the levels and it often mistook the change from one guest to another: 30 levels were 23% of the gap off on average, and mostly too high. The tests of the method as it's run here weren't blind: the calculation, and our rules for which values count, were refined after results on those cases had been seen, though nothing was fitted to them."}, "values": {"host_band_gap_eV": 0.36, "stable_charges": [2, 1, 0], "transition_levels": [{"charges": "+2/+1", "above_valence_band_eV": 0.15, "below_conduction_band_eV": 0.21}, {"charges": "+1/0", "above_valence_band_eV": 0.17, "below_conduction_band_eV": 0.19}], "capture_of_a_carrier": {"check_of_the_relaxation_energy": {"method": "r²SCAN in VASP, on its own structures, corrected for each cell's size", "in_the_first_supercell_at_one_k_point_eV": 0.09, "in_162_atoms_with_four_k_points_eV": 0.08}, "charge_before": 1, "captures": "electron", "zero_phonon_line_eV": 0.19, "relaxation_energy_eV": 0.09, "mean_phonon_energy_meV": null, "huang_rhys_factor": null, "classical_barrier_to_nonradiative_capture_eV": null, "emission_peak_if_radiative_eV": null, "emission_width_at_300_K_eV": null}}}}, "formation_energy_from_the_elements_in_mid_gap": {"about": "The guest comes from its element at 0 K, and any atom that it replaces returns to its own, so no compound limits their chemical potentials. The Fermi level is in the middle of HSE06's gap, and each method has its own lowest charge there. The elements have r²SCAN's structures and magnetic orders in each method, but for weak moments and moves worth under 0.05 eV, and any change that r²SCAN found in a larger supercell is added in each. Unless it's noted otherwise, the r²SCAN and rev-vdW-DF2 values are VASP's, shifted by our DFT code's difference from it on single points in r²SCAN. The HSE06 value comes from the same code and supercells as its levels, with no dispersion forces. The rev-vdW-DF2 value comes from single points in VASP on r²SCAN's structures and spins, at each charge within 0.5 eV of the lowest in r²SCAN. HSE06's and rev-vdW-DF2's formation energies haven't been checked against measurements. The charge in mid-gap is +1 in r²SCAN, +2 in HSE06, 0 in rev-vdW-DF2.", "r²SCAN": {"program": "VASP, shifted towards our DFT code", "charge": 1, "energy_eV": 3.29}, "HSE06": {"program": "our DFT code", "charge": 2, "energy_eV": 3.37, "by_charge_with_fermi_level_at_valence_band_top_eV": {"+2": 2.83, "+1": 3.1, "0": 3.38}}, "rev-vdW-DF2": {"program": "VASP, shifted towards our DFT code", "charge": 0, "energy_eV": 2.93}, "agreement": {"on_the_sign": "they agree", "spread_eV": 0.44, "spread_as_percent_of_the_mean_size": 14}}, "explaining_quantities": {"about": "These are for the first supercell, and the charges that came out stable, except those whose energy is only an estimate. Each functional relaxes from the last one's structure, and stops once it's predicted to gain under 8 meV more (16 in r²SCAN, after its first step), so distances may be a few hundredths of an Å off its own minimum, or still the last one's. One k-point can split bonds that should be equal, by as much as 6% for a soft centre in a narrow gap, and so a splitting of that size doesn't show a real distortion. A guest's move off its site may be false too. Orbitals are Kohn–Sham ones at the supercell's one k-point, which misses the band edges, and count from that functional's own valence-band top with no correction for the cell's charge, so they aren't transition levels. The nearest atoms needn't all be bonded.", "host_band_edges_on_r²SCAN's_structure_with_the_mean_potentials_aligned": {"r²SCAN": {"valence_band_top_eV": 0.0, "conduction_band_bottom_eV": 0.16}, "HSE06": {"valence_band_top_eV": -0.21, "conduction_band_bottom_eV": 0.32}}, "host_static_permittivity_in_r²SCAN_principal_values": [47.0, 55.0, 55.0], "r²SCAN": {"moments_and_shares": "within VASP's atomic spheres", "nearest_atoms_of_the_replaced_atom_Å": {"Si": [2.54, 2.56, 2.6, 2.66, 2.68, 3.14, 3.15], "Mo": [2.56, 2.57, 2.63, 2.64, 2.67]}, "by_charge": {"+2": {"no_atom_moved_in_this_functional": true, "nearest_atoms_Å": {"Mo": [2.55, 2.57, 2.61, 2.63, 2.66], "Si": [2.65, 2.67, 2.68, 2.73, 2.76, 3.16, 3.16]}, "guest_off_its_site_Å": 0.01, "largest_move_of_a_host_atom_Å": 0.12, "the_cell's_moment_μB": 0, "highest_filled_orbital": {"eV": -0.38, "percent_on_the_guest": 0}, "lowest_empty_orbital": {"eV": 0.22, "percent_on_the_guest": 6}}, "+1": {"no_atom_moved_in_this_functional": true, "nearest_atoms_Å": {"Mo": [2.58, 2.59, 2.63, 2.65, 2.67], "Si": [2.64, 2.67, 2.68, 2.72, 2.75, 3.15, 3.15]}, "guest_off_its_site_Å": 0.01, "largest_move_of_a_host_atom_Å": 0.11, "the_cell's_moment_μB": 1, "moment_on_the_guest_μB": 0.05, "highest_filled_orbital": {"eV": 0.07, "percent_on_the_guest": 6}, "lowest_empty_orbital": {"eV": 0.21, "percent_on_the_guest": 6}}, "0": {"no_atom_moved_in_this_functional": true, "nearest_atoms_Å": {"Mo": [2.58, 2.64, 2.65, 2.67, 2.68], "Si": [2.62, 2.67, 2.69, 2.7, 2.74, 3.13, 3.15]}, "guest_off_its_site_Å": 0.03, "largest_move_of_a_host_atom_Å": 0.11, "the_cell's_moment_μB": 0, "highest_filled_orbital": {"eV": 0.07, "percent_on_the_guest": 6}, "lowest_empty_orbital": {"eV": 0.43, "percent_on_the_guest": 7}}}}, "HSE06": {"moments_and_shares": "Hirshfeld's and Voronoi's, in our DFT code", "nearest_atoms_of_the_replaced_atom_Å": {"Si": [2.54, 2.56, 2.6, 2.66, 2.68, 3.14, 3.15], "Mo": [2.56, 2.57, 2.63, 2.64, 2.67]}, "by_charge": {"+2": {"nearest_atoms_Å": {"Mo": [2.54, 2.56, 2.6, 2.62, 2.67], "Si": [2.66, 2.68, 2.68, 2.74, 2.77, 3.16, 3.16]}, "guest_off_its_site_Å": 0.02, "largest_move_of_a_host_atom_Å": 0.13, "the_cell's_moment_μB": 0, "highest_filled_orbital": {"eV": -0.39, "percent_on_the_guest": 1}, "lowest_empty_orbital": {"eV": 0.6, "percent_on_the_guest": 6}}, "+1": {"no_atom_moved_in_this_functional": true, "nearest_atoms_Å": {"Mo": [2.58, 2.59, 2.63, 2.65, 2.67], "Si": [2.64, 2.67, 2.68, 2.72, 2.75, 3.15, 3.15]}, "guest_off_its_site_Å": 0.01, "largest_move_of_a_host_atom_Å": 0.11, "the_cell's_moment_μB": 1, "moment_on_the_guest_μB": 0.07, "highest_filled_orbital": {"eV": 0.14, "percent_on_the_guest": 6}, "lowest_empty_orbital": {"eV": 0.55, "percent_on_the_guest": 6}}, "0": {"nearest_atoms_Å": {"Mo": [2.57, 2.64, 2.66, 2.67, 2.68], "Si": [2.62, 2.68, 2.7, 2.71, 2.74, 3.13, 3.16]}, "guest_off_its_site_Å": 0.04, "largest_move_of_a_host_atom_Å": 0.11, "the_cell's_moment_μB": 0, "highest_filled_orbital": {"eV": 0.1, "percent_on_the_guest": 6}, "lowest_empty_orbital": {"eV": 0.8, "percent_on_the_guest": 6}}}}, "DD-RSH-CAM": {"moments_and_shares": "Hirshfeld's and Voronoi's, in our DFT code", "nearest_atoms_of_the_replaced_atom_Å": {"Si": [2.54, 2.56, 2.6, 2.66, 2.68, 3.14, 3.15], "Mo": [2.56, 2.57, 2.63, 2.64, 2.67]}, "by_charge": {"+2": {"nearest_atoms_Å": {"Mo": [2.55, 2.56, 2.6, 2.62, 2.67], "Si": [2.66, 2.68, 2.68, 2.74, 2.77, 3.16, 3.17]}, "guest_off_its_site_Å": 0.01, "largest_move_of_a_host_atom_Å": 0.13, "the_cell's_moment_μB": 0, "highest_filled_orbital": {"eV": -0.4, "percent_on_the_guest": 1}, "lowest_empty_orbital": {"eV": 0.41, "percent_on_the_guest": 6}}, "+1": {"no_atom_moved_in_this_functional": true, "nearest_atoms_Å": {"Mo": [2.58, 2.59, 2.63, 2.65, 2.67], "Si": [2.64, 2.67, 2.68, 2.72, 2.75, 3.15, 3.15]}, "guest_off_its_site_Å": 0.01, "largest_move_of_a_host_atom_Å": 0.11, "the_cell's_moment_μB": 1, "moment_on_the_guest_μB": 0.06, "highest_filled_orbital": {"eV": 0.1, "percent_on_the_guest": 6}, "lowest_empty_orbital": {"eV": 0.36, "percent_on_the_guest": 6}}, "0": {"no_atom_moved_in_this_functional": true, "nearest_atoms_Å": {"Mo": [2.58, 2.64, 2.65, 2.67, 2.68], "Si": [2.62, 2.67, 2.69, 2.7, 2.74, 3.13, 3.15]}, "guest_off_its_site_Å": 0.03, "largest_move_of_a_host_atom_Å": 0.11, "the_cell's_moment_μB": 0, "highest_filled_orbital": {"eV": 0.07, "percent_on_the_guest": 6}, "lowest_empty_orbital": {"eV": 0.61, "percent_on_the_guest": 6}}}}}, "structure": {"host": {"relaxed_in": "r²SCAN", "relaxed_by": "our DFT code", "cell": {"a": 4.584, "c": 6.577}, "sites": [["Mo", "3c", 0.5, 0, 0], ["Si", "6i", 0.1639, 0.3278, 0]], "starting_structure": "a calculated one from the Materials Project"}, "defect_in_r²SCAN": {"supercell_vectors_Å": [[0.0, -7.94, -6.577], [0.0, -7.94, 6.577], [-9.168, 0.0, -6.577]], "the_16_nearest_atoms_from_the_guest_by_charge_Å": {"+2": [["Mo", 1.13, 0.69, 2.18], ["Mo", -1.17, 0.69, -2.18], ["Mo", 2.27, -1.28, 0.01], ["Mo", -2.3, -1.28, 0.01], ["Si", 1.16, -0.67, -2.29], ["Mo", -0.02, 2.66, 0.01], ["Si", -1.2, -0.67, 2.29], ["Si", -0.03, -2.68, 0.0], ["Si", 2.33, 1.42, 0.01], ["Si", -2.38, 1.41, 0.0], ["Si", 1.12, -1.95, 2.22], ["Si", -1.15, -1.95, -2.2], ["Si", 1.16, 2.04, -2.2], ["Si", -1.19, 2.04, 2.22], ["Mo", 1.14, -3.27, -2.19], ["Mo", -1.17, -3.26, 2.2]], "+1": [["Mo", -1.17, 0.69, -2.19], ["Mo", 1.14, 0.69, 2.22], ["Mo", 2.28, -1.3, 0.02], ["Si", 1.15, -0.68, -2.28], ["Mo", -2.32, -1.29, 0.01], ["Mo", -0.02, 2.67, 0.01], ["Si", -1.2, -0.68, 2.29], ["Si", -0.03, -2.68, 0.01], ["Si", 2.33, 1.4, 0.01], ["Si", -2.37, 1.4, 0.01], ["Si", -1.14, -1.96, -2.18], ["Si", 1.11, -1.96, 2.21], ["Si", 1.16, 2.02, -2.2], ["Si", -1.19, 2.02, 2.22], ["Mo", 1.13, -3.29, -2.19], ["Mo", 3.42, 0.68, -2.19]], "0": [["Mo", -1.18, 0.68, -2.19], ["Si", 1.16, -0.7, -2.25], ["Mo", 1.15, 0.7, 2.27], ["Mo", 2.3, -1.32, 0.03], ["Mo", -0.02, 2.67, 0.02], ["Si", -1.18, -0.69, 2.3], ["Mo", -2.33, -1.31, 0.03], ["Si", -0.03, -2.69, 0.04], ["Si", 2.32, 1.39, 0.03], ["Si", -2.36, 1.39, 0.03], ["Si", -1.13, -1.97, -2.15], ["Si", 1.09, -1.96, 2.21], ["Si", 1.17, 2.02, -2.18], ["Si", -1.18, 2.0, 2.23], ["Mo", 1.12, -3.31, -2.18], ["Mo", 3.43, 0.67, -2.18]]}}}, "notes": {"on all the methods": ["Charges from +2 to −4 were calculated, in a supercell of 72 atoms whose images lie 10.3 Å apart. There, at one mean-value k-point, away from Γ, VASP relaxed 90 defect structures with PBEsol, and then, with r²SCAN, the best at each charge that the defect held. A relaxation stops, often at its first step in the second functional, once it is predicted to gain under 4 meV more in the first or 8 meV in the second (16 after its first step), and that gain is counted. One that runs out of steps may have up to 50 meV left. The size correction (after Kumagai and Oba) uses a static permittivity of 47 to 55 by axis. That permittivity may not be converged. Of the structures in PBEsol, 44 began from random distortions, at charges of +2, +1, 0, −1, −2, −3 and −4. Where PBEsol left other forms near the best there, the lowest few were relaxed in r²SCAN too. That stage found no clearly lower state that is counted.", "That near the valence-band top, and at so high a charge, (+2/+1) may not lie in the gap at all, given the error of the correction for the cell's size.", "Only the nearest neighbours are listed, so longer bonds may be left out.", "Every value leaves out spin–orbit coupling, which in r²SCAN hardly changes the host's gap.", "The host was relaxed with its symmetry kept. On a coarser k-mesh that both codes took, VASP's gap with the supercell's PAW files differs from our DFT code's in HSE06 by +0.002 eV (+0.4%), and in DD-RSH-CAM by −0.005 eV (−1.4%).", "DD-RSH-CAM's share of exact exchange comes from the electronic permittivity in r²SCAN, and wasn't made self-consistent. Fitted to the screening in the random-phase approximation on r²SCAN's bands, its inverse range is 1.50 Å⁻¹.", "The search can still miss a lower structure. In 91 settled defects of a random sample, twelve further random starting structures at each charge that they held lowered the least energy at some Fermi level by over 0.1 eV in 11, in r²SCAN's first supercell. The median of those falls was 0.4 eV (17% of the gap), and the largest 1.9 eV. Counting unstable charges too, 27 of 424 states fell by over 0.1 eV. This record's values include no such further random structures.", "To scale any error here, 0.1 eV is 19% of this crystal's gap in HSE06. The tests and other runs of ours that the methods' notes cite mostly used earlier builds of the programs."], "on r²SCAN": ["Aligned by the mean electrostatic potential, HSE06's valence-band top lies 0.21 eV below r²SCAN's, and its conduction-band bottom 0.16 eV above r²SCAN's, whose gap is 0.16 eV with the supercell's settings. Unless it is said below, a deep level stays put while those edges move, so its depth changes by that edge's shift.", "With r²SCAN, VASP also relaxed the states that are stable or nearly so in a larger supercell, of 162 atoms whose images lie 13.2 Å apart, and corrected them likewise. That changed their energies by −0.01 eV at +2, −0.04 eV at +1 and −0.06 eV at 0. In that cell they and the perfect crystal were last relaxed with four k-points in place of one, which by itself changed their energies by up to 0.02 eV. The results include those changes, while the structures and the relaxation that follows a capture are the first cell's. Any other charge takes the change of the nearest one that was repeated. Counting from the valence-band top, the first cell alone gave (+2/+1) at 0.29 eV; (+1/0) at 0.32 eV.", "Where one more hole or electron leaves the structure and the other spins much as they were, the number of such carriers that are taken to move with their band edge grows by at most one, and beyond the stable charges it doesn't fall. ", "No negative state was found to be stable in the gap (though the crossing (0/−2) lies only 0.23 eV inside the conduction band).", "At a charge of +2, it has 5 Mo at 2.55 to 2.66 Å and 5 Si at 2.65 to 2.76 Å, where Si had 5 Si at 2.55 to 2.67 Å and 5 Mo at 2.57 to 2.67 Å. At a charge of +1, with one unpaired electron and 57% of the atoms' spin on seven Mo and one Se, it has 5 Mo at 2.58 to 2.67 Å and 6 Si at 2.64 to 3.15 Å, where Si had 6 Si at 2.55 to 3.14 Å and 5 Mo at 2.57 to 2.67 Å. At a charge of 0, it has 5 Mo at 2.58 to 2.68 Å and 6 Si at 2.62 to 3.13 Å, where Si had 6 Si at 2.55 to 3.14 Å and 5 Mo at 2.57 to 2.67 Å.", "At a charge of +2 the defect can capture an electron from the conduction-band bottom, which frees 0.28 eV. The atoms then move, by 0.6 amu^½ Å in mass-weighted distance, and give 0.07 eV to phonons, so the emission peaks at 0.21 eV. Of that relaxation, 0.02 eV is the correction for the cell's size, mostly for the ions' polarisation beyond it. The motion and its forces are only those within the cell. They relax too little within the cell for the phonons' energy to be told from noise, but by a classical estimate the band is 0.14 eV wide at half its height at 300 K. As it came, that energy is 34 meV, for a Huang–Rhys factor of 2.2, which is only for information. The two states' parabolas cross 0.14 eV up, which is the classical barrier to capture without light. Any error in HSE06's gap passes into these energies. With so little relaxation the barrier can't be told from noise either. In our tests of an earlier version of this method in GaN, emission peaks were 0.15 to 0.9 eV too low, or 4 to 26% of its gap.", "At a charge of −2 and −4, where it isn't stable, the last carriers may be the band's own, which only so small a cell holds near the defect. The charge +1 is stable by only 0.02 eV, which is within this method's error, so it may not be stable at all.", "The chemical potentials rest on energies at 0 K in r²SCAN, by our DFT code, of the elements, the host and any competing phases, each relaxed within its symmetry and searched for lower magnetic states in small cells. Those phases were picked from lists of known and predicted crystals by earlier calculations and learned potentials' estimates, so one may have been missed. Unmeasured cells that seem to be only the host with a little of the guest weren't counted.", "The formation energy depends only on the difference between the two chemical potentials, and other pairs may give the same."], "on HSE06": ["Our DFT code then relaxed the perfect cell and nine of the defect's structures in HSE06, on the same lattice. The perfect cell's atoms hardly moved. The valence-band top and the gap of 0.54 eV are HSE06's by our DFT code for the crystal's own cell, whose atoms were relaxed likewise, but on a k-mesh and with its symmetry kept. That hardly changed the gap.", "At each structure's end our DFT code searched for a lower electronic state, with the net spin free. The atoms were held in that search, so it can miss a state that is lower only once they have moved. For the states that count it found none more than 0.03 eV lower.", "With r²SCAN, VASP also relaxed the states that are stable or nearly so in a larger supercell, of 162 atoms whose images lie 13.2 Å apart, and corrected them likewise. That changed their energies by −0.01 eV at +2, −0.04 eV at +1 and −0.06 eV at 0. In that cell they and the perfect crystal were last relaxed with four k-points in place of one, which by itself changed their energies by up to 0.02 eV. HSE06 wasn't run in that cell, and its energies at those charges are given the same changes. Any other charge takes the change of the nearest one that was repeated.", "As the Fermi level rises through the gap, the defect's charge goes from +2 to +1, then 0. (+2/+1) lies 0.27 eV above the valence-band top and 0.27 eV below the conduction-band bottom. (+1/0) lies 0.28 eV above the valence-band top and 0.26 eV below the conduction-band bottom. No negative state was found to be stable in the gap (though the crossing (0/−2) lies only 0.01 eV inside the conduction band).", "Counting from the valence-band top, the study from r²SCAN's energies, in the same gap, has (+2/+1) at 0.26 eV; (+1/0) at 0.30 eV.", "At a charge of +2, it has 5 Mo at 2.54 to 2.67 Å and 5 Si at 2.66 to 2.77 Å, where Si had 5 Si at 2.55 to 2.67 Å and 5 Mo at 2.57 to 2.67 Å. At a charge of +1, with one unpaired electron and 50% of the atoms' spin on seven Mo and one Se, it has 5 Mo at 2.58 to 2.67 Å and 6 Si at 2.64 to 3.15 Å, where Si had 6 Si at 2.55 to 3.14 Å and 5 Mo at 2.57 to 2.67 Å. At a charge of 0, it has 5 Mo at 2.57 to 2.68 Å and 6 Si at 2.62 to 3.13 Å, where Si had 6 Si at 2.55 to 3.14 Å and 5 Mo at 2.57 to 2.67 Å.", "At a charge of −4 it can rearrange, but the best such structure that was found misses being stable by 0.11 eV where it comes nearest: it has 5 Si at 2.37 to 2.88 Å and 3 Mo at 2.51 to 2.63 Å, where Si had 5 Si at 2.55 to 2.67 Å and 5 Mo at 2.57 to 2.67 Å (of which 2 Mo are now 3.03 to 3.10 Å away), and lies 0.5 Å off the site.", "The defect's own relaxation in HSE06 gained 0.01 eV at +2, 0.00 eV at +1, 0.01 eV at 0, 0.04 eV at −2 and 0.08 eV at −4.", "At a charge of +1 the defect can capture a hole from the valence-band top, which frees 0.27 eV. The atoms then move, by 0.8 amu^½ Å in mass-weighted distance, and give 0.13 eV to phonons, so the emission peaks at 0.14 eV. Of that relaxation, 0.06 eV is the correction for the cell's size, mostly for the ions' polarisation beyond it. The motion and its forces are only those within the cell. They relax too little within the cell for the phonons' energy to be told from noise, but by a classical estimate the band is 0.19 eV wide at half its height at 300 K. As it came, that energy is 38 meV, for a Huang–Rhys factor of 3.4, which is only for information. The two states' parabolas cross 0.04 eV up, which is the classical barrier to capture without light. Any error in HSE06's gap passes into these energies. With so little relaxation the barrier can't be told from noise either. By these energies so much of what the capture frees goes to phonons that it would hardly give light, so its peak and width are only for information. This hybrid's light, as it's calculated here, wasn't checked against measurement.", "These further numbers aren't settled. States at a charge of −1 and −3 aren't counted, since a carrier is held only weakly or loosely, and a distortion that wasn't calculated might trap it. If they are counted, then by HSE06's own states, at +2, +1, 0, −1, −2, −3 and −4, the uncounted state at a charge of −3 misses being stable by 0.15 eV, and the uncounted state at a charge of −1 misses being stable by 0.07 eV. The energy of so spread an electron depends on the cell. At its one k-point, the perfect crystal's lowest empty level lies 0.42 eV above the conduction-band bottom, and the electron gains up to 0.14 eV by exchange with itself.", "The charge +1 is stable by only 0.01 eV, which is within this method's error, so it may not be stable at all."], "on DD-RSH-CAM": ["Our DFT code then relaxed the perfect cell and ten of the defect's structures in DD-RSH-CAM, on the same lattice. The perfect cell's atoms hardly moved. The valence-band top and the gap of 0.36 eV are DD-RSH-CAM's by our DFT code for the crystal's own cell, whose atoms were relaxed likewise, but on a k-mesh and with its symmetry kept. That hardly changed the gap. DD-RSH-CAM's share of exact exchange falls from 100% at short range to 4% at long range, which is the inverse of the crystal's electronic permittivity, and is half way between at 0.3 Å. Where a band edge is made of d levels whose shell isn't full, DD-RSH-CAM's gap can be far too wide: by 1 to 3 eV in the monoxides from MnO to NiO (Liu et al., 2020, J. Phys.: Condens. Matter 32, 015502). In our tests it is 0.7 eV too wide in TiO₂, whose shell is empty, and in LiCoO₂, whose cobalt has no moment, it is 6.5 eV where HSE06 gives 4.2.", "At each structure's end our DFT code searched for a lower electronic state, with the net spin free. The atoms were held in that search, so it can miss a state that is lower only once they have moved. For the states that count it found none more than 0.03 eV lower.", "At a charge of −4 the defect was also relaxed from the structure and spin that it has in HSE06, which gave no clearly lower state that it holds tightly.", "With r²SCAN, VASP also relaxed the states that are stable or nearly so in a larger supercell, of 162 atoms whose images lie 13.2 Å apart, and corrected them likewise. That changed their energies by −0.01 eV at +2, −0.04 eV at +1 and −0.06 eV at 0. In that cell they and the perfect crystal were last relaxed with four k-points in place of one, which by itself changed their energies by up to 0.02 eV. DD-RSH-CAM wasn't run in that cell, and its energies at those charges are given the same changes. Any other charge takes the change of the nearest one that was repeated.", "As the Fermi level rises through the gap, the defect's charge goes from +2 to +1, then 0. (+2/+1) lies 0.15 eV above the valence-band top and 0.21 eV below the conduction-band bottom. (+1/0) lies 0.17 eV above the valence-band top and 0.19 eV below the conduction-band bottom. No negative state was found to be stable in the gap (though the crossing (0/−2) lies only 0.10 eV inside the conduction band).", "Counting from the valence-band top, the study from r²SCAN's energies, in HSE06's gap of 0.5 eV, has (+2/+1) at 0.26 eV; (+1/0) at 0.30 eV. That puts (+2/+1) 0.28 eV and (+1/0) 0.24 eV below HSE06's conduction-band bottom.", "At a charge of +2, it has 5 Mo at 2.55 to 2.67 Å and 5 Si at 2.66 to 2.77 Å, where Si had 5 Si at 2.55 to 2.67 Å and 5 Mo at 2.57 to 2.67 Å. At a charge of +1, with one unpaired electron and 49% of the atoms' spin on seven Mo and one Se, it has 5 Mo at 2.58 to 2.67 Å and 6 Si at 2.64 to 3.15 Å, where Si had 6 Si at 2.55 to 3.14 Å and 5 Mo at 2.57 to 2.67 Å. At a charge of 0, it has 5 Mo at 2.58 to 2.68 Å and 6 Si at 2.62 to 3.13 Å, where Si had 6 Si at 2.55 to 3.14 Å and 5 Mo at 2.57 to 2.67 Å.", "The defect's own relaxation in DD-RSH-CAM gained 0.01 eV at +2, 0.00 eV at +1, 0.00 eV at 0, 0.02 eV at −2 and 0.02 eV at −4.", "At a charge of +1 the defect can capture an electron from the conduction-band bottom, which frees 0.19 eV. The atoms then move, by 0.7 amu^½ Å in mass-weighted distance, and give 0.09 eV to phonons, so the emission peaks at 0.10 eV. Of that relaxation, 0.03 eV is the correction for the cell's size, mostly for the ions' polarisation beyond it. The motion and its forces are only those within the cell. They relax too little within the cell for the phonons' energy to be told from noise, but by a classical estimate the band is 0.16 eV wide at half its height at 300 K. As it came, that energy is 34 meV, for a Huang–Rhys factor of 2.5, which is only for information. The two states' parabolas cross 0.03 eV up, which is the classical barrier to capture without light. Any error in DD-RSH-CAM's gap passes into these energies. With so little relaxation the barrier can't be told from noise either. By these energies so much of what the capture frees goes to phonons that it would hardly give light, so its peak and width are only for information. This hybrid's light, as it's calculated here, wasn't checked against measurement.", "These further numbers aren't settled. States at a charge of −1 and −3 aren't counted, since a carrier is held only weakly or loosely, and a distortion that wasn't calculated might trap it. If they are counted, then by DD-RSH-CAM's own states, at +2, +1, 0, −1, −2, −3 and −4, the uncounted state at a charge of −3 misses being stable by 0.40 eV, and the uncounted state at a charge of −1 misses being stable by 0.13 eV. The energy of so spread an electron depends on the cell. At its one k-point, the perfect crystal's lowest empty level lies 0.40 eV above the conduction-band bottom, and the electron gains up to 0.08 eV by exchange with itself.", "The charge +1 is stable by only 0.01 eV, which is within this method's error, so it may not be stable at all."]}, "run_times": ["HSE06 single point, with a search for lower states, in our DFT code, 2 runs (72 atoms): 183 to 204 s each on 8 vCPUs (AMD EPYC, Intel Xeon).", "HSE06 relaxation, with a search for lower states, in our DFT code, 10 runs (72 atoms): 83 to 1,494 s each on 8 vCPUs (AMD EPYC, Intel Xeon).", "HSE06 band edges of the host in our DFT code, 2 runs (9 atoms): 5 to 23 s each on 16 vCPUs (AMD EPYC, Intel Xeon).", "HSE06 relaxation of the host's own cell in our DFT code (9 atoms): 14 s on 8 vCPUs (AMD EPYC).", "DD-RSH-CAM single point, with a search for lower states, in our DFT code, 2 runs (72 atoms): 134 to 238 s each on 8 vCPUs (AMD EPYC, Intel Xeon).", "DD-RSH-CAM relaxation, with a search for lower states, in our DFT code, 11 runs (72 atoms): 83 to 4,902 s each on 8 vCPUs (AMD EPYC, Intel Xeon).", "DD-RSH-CAM band edges of the host in our DFT code (9 atoms): 10 s on 16 vCPUs (AMD EPYC).", "DD-RSH-CAM relaxation of the host's own cell in our DFT code (9 atoms): 30 s on 8 vCPUs (Intel Xeon).", "DD-RSH-CAM band edges of the host in our DFT code (9 atoms): 13 s on 8 vCPUs (AMD EPYC).", "HSE06 single point of a reference in our DFT code, 2 runs (2 to 3 atoms): 7 to 17 s each on 8 vCPUs (AMD EPYC).", "r²SCAN single point, with a search for lower states, in our DFT code, 4 runs (72 atoms): 38 to 263 s each on 8 vCPUs (AMD EPYC, Intel Xeon).", "r²SCAN single point of a reference in our DFT code, 2 runs (2 to 3 atoms): 3 s each on 8 vCPUs (AMD EPYC)."]}